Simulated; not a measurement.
{"series": "Ag on C's site in different crystals", "what_changes": "the host, in order of its band gap", "about": "These values are gathered from the members' own records, and the series may have further members that aren't given here. A pair of members is compared in the methods that have both. The methods disagree on it if two put it in opposite orders, each by more than any stated margin, and it's otherwise too close to tell if one is within that margin. Signs are counted likewise. A percentage is null where the mean size is within the margin. Agreement between methods doesn't show that they're right.", "quantities": [{"quantity": "the donor level, at which it stops being positive, in eV below the conduction-band bottom", "methods_and_checks": ["Each member is one guest atom in a supercell at one k-point, corrected for the cell's size, and usually by a larger cell in r²SCAN, which in narrow gaps has four. With VASP its structures were searched for in PBEsol and relaxed in r²SCAN, with rVV10 where that is named. The hybrids HSE06 and DD-RSH-CAM, in our DFT code, start mainly from those and from each other's, and r²SCAN's levels are set against HSE06's band edges, so the three aren't independent. Spin–orbit coupling is left out. Where an element has several sites, members may be on different ones. A value that isn't settled is left out, and the members' own records have further doubts. On 104 measured levels r²SCAN was 14% of the gap off on average, which passed our mark. It missed on 3d metals on a site and in Ge. On 105 measured levels HSE06 was 13% of the gap off on average, which passed our mark. It missed on 3d metals on a site, on interstitials and in Ge. On 98 measured levels DD-RSH-CAM was 16% of the gap off on average, which passed our mark. It missed on 3d metals on a site, on interstitials, in Ge, on single acceptors, on interstitial hydrogen and on 3d metals. The tests of the method as it's run here weren't blind: the calculation, and our rules for which values count, were refined after results on those cases had been seen, though nothing was fitted to them. In earlier blind tests against measurement, all three passed our mark on hydrogen and missed it on single donors, and r²SCAN passed it on 3d metals and missed it on single acceptors. A level in the gap is never negative, so the tally of signs says nothing here."], "members": [{"member": "SiC (F-43m)", "note": "A hydrogen-like model gives it in HSE06 and DD-RSH-CAM. It isn't settled in r²SCAN.", "HSE06": 0.04, "DD-RSH-CAM": 0.04}, {"member": "SiC (P6_3mc)", "note": "It isn't settled in r²SCAN.", "HSE06": 0.83, "DD-RSH-CAM": 0.94}, {"member": "C (Fd-3m)", "r²SCAN": 3.66, "HSE06": 3.88, "DD-RSH-CAM": 3.96}, {"member": "Si2CN4 (Aea2)", "r²SCAN": 4.53, "HSE06": 4.34, "DD-RSH-CAM": 4.85}], "agreement": {"margin": 0.05, "all methods": {"on_each_member's_sign": {"agree": 3, "disagree": 0, "too_close_to_tell": 1}, "on_each_pair's_order": {"agree": 6, "disagree": 0}}, "DD-RSH-CAM against HSE06": {"on_each_member's_sign": {"agree": 3, "disagree": 0, "too_close_to_tell": 1}, "on_each_pair's_order": {"agree": 6, "disagree": 0}, "mean_difference": 0.175, "mean_absolute_difference_as_percent_of_the_mean_size": 7.7, "mean_absolute_difference_in_changes_between_members_as_percent_of_their_mean_size": 9.8}, "r²SCAN against HSE06": {"on_each_member's_sign": {"agree": 2, "disagree": 0}, "on_each_pair's_order": {"agree": 1, "disagree": 0}, "mean_difference": -0.015, "mean_absolute_difference_as_percent_of_the_mean_size": 5.0, "mean_absolute_difference_in_changes_between_members_as_percent_of_their_mean_size": 89.1}}}, {"quantity": "the acceptor level, at which it turns negative, in eV above the valence-band top", "methods_and_checks": ["Each member is one guest atom in a supercell at one k-point, corrected for the cell's size, and usually by a larger cell in r²SCAN, which in narrow gaps has four. With VASP its structures were searched for in PBEsol and relaxed in r²SCAN, with rVV10 where that is named. The hybrids HSE06 and DD-RSH-CAM, in our DFT code, start mainly from those and from each other's, and r²SCAN's levels are set against HSE06's band edges, so the three aren't independent. Spin–orbit coupling is left out. Where an element has several sites, members may be on different ones. A value that isn't settled is left out, and the members' own records have further doubts. On 104 measured levels r²SCAN was 14% of the gap off on average, which passed our mark. It missed on 3d metals on a site and in Ge. On 105 measured levels HSE06 was 13% of the gap off on average, which passed our mark. It missed on 3d metals on a site, on interstitials and in Ge. On 98 measured levels DD-RSH-CAM was 16% of the gap off on average, which passed our mark. It missed on 3d metals on a site, on interstitials, in Ge, on single acceptors, on interstitial hydrogen and on 3d metals. The tests of the method as it's run here weren't blind: the calculation, and our rules for which values count, were refined after results on those cases had been seen, though nothing was fitted to them. In earlier blind tests against measurement, all three passed our mark on hydrogen and missed it on single donors, and r²SCAN passed it on 3d metals and missed it on single acceptors. A level in the gap is never negative, so the tally of signs says nothing here."], "members": [{"member": "SiC (F-43m)", "note": "None is counted, though there may be one, in each method."}, {"member": "SiC (P6_3mc)", "note": "It isn't settled in r²SCAN.", "HSE06": 2.73, "DD-RSH-CAM": 2.87}, {"member": "C (Fd-3m)", "r²SCAN": 3.51, "HSE06": 3.37, "DD-RSH-CAM": 3.58}, {"member": "Si2CN4 (Aea2)", "r²SCAN": 2.13, "HSE06": 2.09, "DD-RSH-CAM": 3.2}], "agreement": {"margin": 0.05, "all methods": {"on_each_member's_sign": {"agree": 3, "disagree": 0}, "on_each_pair's_order": {"agree": 2, "disagree": 1}}, "DD-RSH-CAM against HSE06": {"on_each_member's_sign": {"agree": 3, "disagree": 0}, "on_each_pair's_order": {"agree": 2, "disagree": 1}, "mean_difference": 0.487, "mean_absolute_difference_as_percent_of_the_mean_size": 17.8, "mean_absolute_difference_in_changes_between_members_as_percent_of_their_mean_size": 75.8}, "r²SCAN against HSE06": {"on_each_member's_sign": {"agree": 2, "disagree": 0}, "on_each_pair's_order": {"agree": 1, "disagree": 0}, "mean_difference": 0.09, "mean_absolute_difference_as_percent_of_the_mean_size": 3.3, "mean_absolute_difference_in_changes_between_members_as_percent_of_their_mean_size": 7.8}}}, {"quantity": "formation energy from the elements at 0 K, with the Fermi level in mid-gap, in eV", "methods_and_checks": ["The guest comes from its element at 0 K, and any atom that it replaces returns to its own, so no compound limits their chemical potentials. The Fermi level is in the middle of HSE06's gap, and each method has its own lowest charge there. The elements have r²SCAN's structures and magnetic orders in each method, but for weak moments and moves worth under 0.05 eV, and any change that r²SCAN found in a larger supercell is added in each. Unless it's noted otherwise, the r²SCAN and rev-vdW-DF2 values are VASP's, shifted by our DFT code's difference from it on single points in r²SCAN. The HSE06 value comes from the same code and supercells as its levels, with no dispersion forces. The rev-vdW-DF2 value comes from single points in VASP on r²SCAN's structures and spins, at each charge within 0.5 eV of the lowest in r²SCAN. HSE06's and rev-vdW-DF2's formation energies haven't been checked against measurements."], "members": [{"member": "SiC (P6_3mc)", "HSE06": 8.13}, {"member": "C (Fd-3m)", "r²SCAN": 14.59, "HSE06": 14.88, "rev-vdW-DF2": 14.5}, {"member": "Si2CN4 (Aea2)", "r²SCAN": 6.25, "HSE06": 6.61}], "agreement": {"margin": 0.1, "all methods": {"on_each_member's_sign": {"agree": 2, "disagree": 0}, "on_each_pair's_order": {"agree": 1, "disagree": 0}}, "r²SCAN against HSE06": {"on_each_member's_sign": {"agree": 2, "disagree": 0}, "on_each_pair's_order": {"agree": 1, "disagree": 0}, "mean_difference": -0.325, "mean_absolute_difference_as_percent_of_the_mean_size": 3.0, "mean_absolute_difference_in_changes_between_members_as_percent_of_their_mean_size": 0.8}}}]}